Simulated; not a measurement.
{"formula": "Mn2Co3Ge", "space_group": "P-3m1", "property": "magnetic ground state among collinear orders", "method": {"name": "r²SCAN", "program": "dft", "known_error": "On metals of V to Ni other than oxides and halides in our tests, it told rightly whether a magnet has a net moment or is an antiferromagnet in 82 of 96, made strong magnets' net moments 14% too large on average, and gave moments to 13 of 22 that have no magnetic order. Its competing phases and elements may have used one too. Put on one zero, their energies agreed within 0.13 meV per atom in nine of ten, but about one magnetic run in fifty ended in another state."}, "notes": ["The moments are spins alone, and a site's is that within a sphere whose radius is about 0.4 of its atom's shortest bond.", "A label such as Mn1 counts that element's sites, in the structure's order.", "The polarisation is averaged over about 0.1 eV.", "Moments that are too large can reverse the polarisation's sign, as they do in iron.", "r²SCAN puts the magnetic metals Cr, Fe and Co too low in energy beside many of their compounds, so one that has been made can seem unstable, most of all where that element is among its competing phases.", "In our tests r²SCAN made most magnetic metals' net moments too large, a few by over half. A weak moment can be several times too large, and even a large one may not be real.", "r²SCAN's large moments on Mn made several metals' volumes over 5% too large in our tests."], "caution": "Some of these results are doubtful; see the notes after them.", "structure": {"cell": {"a": 4.018, "c": 9.855}, "sites": [["Mn", "1a", 0, 0, 0], ["Mn", "1b", 0, 0, 0.5], ["Mn", "2d", "1/3", "2/3", 0.1659], ["Co", "2c", 0, 0, 0.2511], ["Co", "2d", "1/3", "2/3", 0.418], ["Co", "2d", "1/3", "2/3", 0.9163], ["Ge", "2d", "1/3", "2/3", 0.6671]], "relaxed_in": "r²SCAN", "starting_structure": "a guess, made by putting other elements into another crystal's structure, and relaxing or resizing it with learned potentials"}, "values": {"magnetic_order": "ferromagnetic", "kind_of_order_is_decided_in_this_method": true, "net_moment_μB_per_formula_unit": 9.02, "magnetisation_T": 1.53, "site_moments_μB": {"Mn1": 3.18, "Mn2": 3.07, "Mn3": 3.1, "Co1": 1.0, "Co2": 0.93, "Co3": 1.25, "Ge": -0.06}, "spin_polarisation_at_fermi_level_percent": 89, "list_of_orders": [{"order": "parallel spins", "energy_meV_per_magnetic_atom": 0}, {"order": "spins opposed in all of the Co1–Mn2 pairs at 2.45 Å, none of the Co2–Mn2 pairs at 2.46 Å, none of the Co3–Mn3 pairs at 2.46 Å and none of the Co3–Mn1 pairs at 2.46 Å", "energy_meV_per_magnetic_atom": 67}, {"order": "spins opposed in all of the Co1–Mn2 pairs at 2.45 Å, all of the Co2–Mn2 pairs at 2.46 Å, none of the Co3–Mn3 pairs at 2.46 Å and none of the Co3–Mn1 pairs at 2.46 Å", "energy_meV_per_magnetic_atom": 86}]}, "ground_state": {"method": "r²SCAN", "program": "dft", "energy_above_hull_meV_per_atom": 19}, "notes_on_the_results": {"notes": ["By their coarse meshes of k-points, the list's energies can be several meV off.", "This is the lowest state found from 51 collinear starts. The list's distances and energies, per Mn or Co atom, are from rougher runs with fewer k-points, on the structure relaxed from parallel spins. With the two compared states relaxed and with the full k-points, the best other state lies 55 meV per Mn or Co atom higher. The list leaves out further states, from +103 up.", "The minority spin has a gap of 1.24 eV, with the Fermi level within 0.05 eV of its lower edge."]}}